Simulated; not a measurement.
{"formula": "Ca2PtP2", "space_group": "C2/m", "property": "plasma frequency and Fermi velocity", "method": {"name": "r²SCAN", "program": "The DFT code and BoltzTraP2 26.3.1", "known_error": "In our tests on 28 metals, its plasma frequencies missed the measured ones by 13% in the median and were mostly too high, most of all in the magnets Fe and FeSn, at 1.7 and 2.6 times the measured."}, "notes": ["BoltzTraP2 interpolated the bands from 6147 irreducible k-points. The sums over the Fermi surface are at 300 K, without spin–orbit coupling. The plasma frequency is Drude's, unscreened. All electrons are taken to have one mean free path λ, which isn't calculated. Correlations that make electrons heavier are left out."], "structure": {"cell": {"a": 10.911, "b": 3.994, "c": 10.345, "beta": 110.56}, "sites": [["Ca", "4i", 0.0888, 0, 0.4041], ["Ca", "4i", 0.2999, 0, 0.8511], ["Pt", "4i", 0.4275, 0, 0.1777], ["P", "4i", 0.0393, 0, 0.9152], ["P", "4i", 0.3399, 0, 0.3588]], "relaxed_in": "r²SCAN", "starting_structure": "a calculated one from the Alexandria database"}, "values": {"plasma_frequency_eV": 2.96, "rms_fermi_velocity_1e5_m_per_s": 5.13, "resistivity_times_mean_free_path_1e-16_ohm_m2": 31.1, "lowest_plasma_frequency_eV": 0.98, "highest_plasma_frequency_eV": 4.64, "resistivity_times_mean_free_path_along_best_axis_1e-16_ohm_m2": 13.7, "resistivity_times_mean_free_path_along_worst_axis_1e-16_ohm_m2": 225}, "ground_state": {"method": "r²SCAN", "program": "dft", "energy_above_hull_meV_per_atom": 57, "magnetic_order": "none"}, "notes_on_the_results": {"notes": ["The plasma frequency is 4.64 eV along b, 1.97 at 5° from a and 0.98 at 5° from the normal to the ab plane, with a root mean square of 2.96. On their own k-mesh, these sums have 0.27 states per eV and atom at the Fermi level.", "The resistivity times λ is 13.7 × 10⁻¹⁶ Ω m² along b, 52.7 at 4° from a and 225 at 4° from the normal to the ab plane, with a harmonic mean of 31.1."]}, "run_times": {"this_property": ["r²SCAN single point with band energies, 13 runs (10 atoms, 240 k-points): from 11 s (bands at 111 k-points) to 33 s (bands at 1,537 k-points) on 16 vCPUs (AMD EPYC), summing to 5.0 min.", "BoltzTraP2, band interpolation and Boltzmann transport, 4 runs (10 atoms, 4 bands): from 2 s (111 irreducible k-points) to 14 s (2,017 irreducible k-points) on 4 vCPUs (Intel Xeon), summing to 23 s.", "BoltzTraP2, band interpolation and Boltzmann transport (10 atoms, 4 bands, 6,147 irreducible k-points): 78 s on 32 vCPUs (AMD EPYC).", "Together these used 2.0 vCPU-hours."]}}